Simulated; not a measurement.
{"formula": "Sn", "space_group": "Fd-3m", "property": "the elastic constants, and the bulk, shear and Young's moduli", "method": {"name": "small strains, starting from the crystal as relaxed in optB88-vdW", "program": "VASP 6.6.1", "run_in": "optB88-vdW", "as_run": ["VASP strained the relaxed crystal, in optB88-vdW."], "in_general": "The cell is strained slightly along each independent direction, its atoms are relaxed, and the elastic constants are read from the stresses, in the ground state's own method and magnetic order. The moduli are Hill's means for a dense polycrystal at 0 K. They say how a perfect crystal gives at first, and nothing of when it yields or breaks. Our DFT code, VASP or ABINIT gives the forces and stresses, and our own scripts fit the constants to them. Outside our DFT code they also relax the atoms, and they correct VASP's stress for its cutoff."}, "notes": ["VASP strained the relaxed crystal, in optB88-vdW."], "structure": {"origin_choice": 2, "cell": {"a": 6.632}, "sites": [["Sn", "8a", 0.125, 0.125, 0.125]], "relaxed_in": "optB88-vdW", "starting_structure": "a measured one from the Crystallography Open Database"}, "values": {"bulk_modulus_in_GPa": 37, "shear_modulus_in_GPa": 20, "Young's_modulus_in_GPa": 50}, "notes_on_the_results": {"notes": ["Elastic constants in GPa (atoms relaxed under strains of about 2%): C₁₁ = 55.0, C₁₂ = 27.5, C₄₄ = 25.0.", "A polycrystal, by Hill's mean: bulk modulus 36.6 GPa, shear modulus 19.7 GPa, Young's modulus 50.0 GPa, Poisson's ratio 0.27."]}, "run_times": {"this_calculation": ["The learned potential PET-OMat, finite-difference Hessian to precondition DFT's relaxation, 2 runs (2 atoms): 13 to 14 s each on 4 vCPUs (AMD EPYC).", "VASP, optB88-vdW relaxation in a fixed cell for the elastic constants, 2 runs (2 atoms, 18×18×18 k-mesh, 3 steps): 4.0 to 5.9 min each on 16 vCPUs (AMD EPYC).", "Together these used 2.7 vCPU-hours."]}}